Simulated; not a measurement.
{"formula": "Nb2S9", "space_group": "P-1", "property": "electric field gradients and quadrupole couplings", "method": {"name": "r²SCAN+rVV10", "program": "dft", "known_error": "In our tests on 74 crystals, 83 quadrupole couplings of various elements lay typically 10% from the measured ones, and within 25% four times in five, though small ones can be far off."}, "notes": ["The gradients are for atoms at rest. Vzz is the tensor's principal value of largest size. A coupling is the size of eQVzz/h, for the isotope's tabulated quadrupole moment Q (Stone, IAEA, INDC(NDS)-0833, 2021). A site's number counts its element's sites in the structure's order.", "The remaining notes are on the crystal's structure and ground state.", "The gap in r²SCAN+rVV10 is typically 20 to 30% too narrow, by our tests."], "structure": {"cell": {"a": 7.793, "b": 8.143, "c": 7.886, "alpha": 98.66, "beta": 91.12, "gamma": 94.31}, "sites": [["Nb", "2i", 0.0921, 0.1371, 0.1006], ["Nb", "2i", 0.4133, 0.3958, 0.3591], ["S", "2i", 0.0087, 0.5847, 0.7934], ["S", "2i", 0.0323, 0.8592, 0.1928], ["S", "2i", 0.0916, 0.3104, 0.4102], ["S", "2i", 0.1781, 0.0031, 0.8114], ["S", "2i", 0.2301, 0.4304, 0.084], ["S", "2i", 0.3503, 0.6933, 0.4632], ["S", "2i", 0.3978, 0.0927, 0.2061], ["S", "2i", 0.4258, 0.3343, 0.6635], ["S", "2i", 0.4398, 0.7371, 0.8947]], "relaxed_in": "r²SCAN+rVV10", "starting_structure": "a guess, made by putting other elements into another crystal's structure, and relaxing or resizing it with learned potentials"}, "values": {"sites": {"Nb1": {"Vzz_1e21_V_per_m2": -6.04, "asymmetry": 0.21, "Vzz_axis": "at 46° to its shortest bond (to S)", "isotope": "93Nb", "quadrupole_coupling_size_MHz": 46.7, "highest_NQR_line_MHz": 7.76}, "Nb2": {"Vzz_1e21_V_per_m2": -5.6, "asymmetry": 0.68, "Vzz_axis": "at 44° to its shortest bond (to S)", "isotope": "93Nb", "quadrupole_coupling_size_MHz": 43.3, "highest_NQR_line_MHz": 6.94}, "S1": {"Vzz_1e21_V_per_m2": -18.7, "asymmetry": 0.64, "isotope": "33S", "quadrupole_coupling_size_MHz": 31.5, "highest_NQR_line_MHz": 16.8}, "S2": {"Vzz_1e21_V_per_m2": 18.4, "asymmetry": 0.07, "isotope": "33S", "quadrupole_coupling_size_MHz": 30.8, "highest_NQR_line_MHz": 15.4}, "S3": {"Vzz_1e21_V_per_m2": 24.1, "asymmetry": 0.03, "isotope": "33S", "quadrupole_coupling_size_MHz": 40.4, "highest_NQR_line_MHz": 20.2}, "S4": {"Vzz_1e21_V_per_m2": 21.4, "asymmetry": 0.13, "isotope": "33S", "quadrupole_coupling_size_MHz": 35.9, "highest_NQR_line_MHz": 18.0}, "S5": {"Vzz_1e21_V_per_m2": 25.9, "asymmetry": 0.08, "isotope": "33S", "quadrupole_coupling_size_MHz": 43.4, "highest_NQR_line_MHz": 21.7}, "S6": {"Vzz_1e21_V_per_m2": 21.0, "asymmetry": 0.14, "isotope": "33S", "quadrupole_coupling_size_MHz": 35.2, "highest_NQR_line_MHz": 17.7}, "S7": {"Vzz_1e21_V_per_m2": 20.0, "asymmetry": 0.01, "isotope": "33S", "quadrupole_coupling_size_MHz": 33.5, "highest_NQR_line_MHz": 16.8}, "S8": {"Vzz_1e21_V_per_m2": 19.0, "asymmetry": 0.05, "isotope": "33S", "quadrupole_coupling_size_MHz": 31.8, "highest_NQR_line_MHz": 15.9}, "S9": {"Vzz_1e21_V_per_m2": 22.8, "asymmetry": 0.52, "isotope": "33S", "quadrupole_coupling_size_MHz": 38.2, "highest_NQR_line_MHz": 20.0}}}, "ground_state": {"method": "r²SCAN+rVV10", "program": "dft", "energy_above_hull_meV_per_atom": 26, "magnetic_order": "none"}, "notes_on_the_results": {"notes": ["By Löwdin's projections, Nb1's d orbitals hold 4.08 electrons, and dxy + dx²−y² − (dxz + dyz)/2 − dz² is −0.27, with z along the axis of Vzz; Nb2's d orbitals hold 4.07 electrons, and dxy + dx²−y² − (dxz + dyz)/2 − dz² is −0.26, with z along the axis of Vzz. These counts move charge from anions to cations, so they compare only between sites with like neighbours, and to about 0.03 electron. A positive imbalance makes Vzz more positive, but uneven p orbitals, which aren't counted, often outweigh it."]}, "run_times": {"this_property": ["r²SCAN+rVV10 single point with electric field gradients (22 atoms, 90 k-points): 19 s on 16 vCPUs (AMD EPYC).", "r²SCAN+rVV10 single point (22 atoms, 90 k-points): 22 s on 16 vCPUs (AMD EPYC).", "Together these used 11 vCPU-minutes."]}}